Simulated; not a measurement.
{"formula": "Cs2SnAs2O6", "space_group": "P-3m1", "property": "relaxed structure and formation energy", "method": {"name": "r²SCAN", "program": "dft", "known_error": "On oxides and halides in our tests, it missed measured formation enthalpies by 0.07 eV per atom and volumes by 1% on average. Its competing phases and elements may have used any of our builds. Put on one zero, their energies agreed within 0.13 meV per atom in nine of ten, but about one magnetic run in fifty ended in another state."}, "notes": ["A learned potential took the relaxation's first steps, and DFT finished it. No distortion of lower symmetry was looked for, except any that an order of spins or orbitals brings, so the crystal may be unstable against one.", "The values with spin–orbit coupling rest on a further run, with no atom moved. All the others leave it out.", "The hull is built from a list of measured and predicted phases of these elements, in the same method. Most of those were relaxed by a learned potential and then loosely by DFT, which in a few left the potential's cell as it was.", "Our list of phases has no other structure of this formula, so none was compared.", "The gap in r²SCAN is typically 20 to 30% too narrow, by our tests."], "structure": {"cell": {"a": 5.618, "c": 7.396}, "sites": [["Cs", "2d", "1/3", "2/3", 0.3854], ["Sn", "1a", 0, 0, 0], ["As", "2d", "1/3", "2/3", 0.9366], ["O", "6i", 0.171, 0.829, 0.8247]], "relaxed_in": "r²SCAN", "before_relaxation": {"source": "a calculated one, made by putting other elements into a structure from the Materials Project or the Crystallography Open Database and relaxing it with the learned potential PET-OMat", "space_group": "P-3m1", "cell": {"a": 5.701, "c": 7.634}, "sites": [["Cs", "2d", "1/3", "2/3", 0.375], ["Sn", "1a", 0, 0, 0], ["As", "2d", "1/3", "2/3", 0.9374], ["O", "6i", 0.1707, 0.8293, 0.8263]]}}, "values": {"formation_energy_eV_per_atom": -1.679, "energy_above_hull_meV_per_atom": 11, "cohesive_energy_eV_per_atom": 4.17, "band_gap_eV": 2.9, "gap_is_direct": false, "least_direct_gap_eV": 3.44, "density_g_per_cm3": 5.18, "volume_Å3_per_atom": 18.38, "magnetic_order": "none", "formation_energy_with_spin_orbit_eV_per_atom": -1.676, "band_gap_with_spin_orbit_eV": 2.9, "least_direct_gap_with_spin_orbit_eV": 3.44, "dimensions_of_bonding": 3, "is_polar": false, "nearest_neighbours_Å": {"As–O": 1.78, "Sn–O": 2.11, "Cs–O": 3.21}, "neighbours": {"Cs": "9 O (6 at 3.21 and 3 at 3.61 Å) and 1 As at 3.32 Å [4 more As at 4.02 to 4.08 Å]", "Sn": "6 O at 2.11 Å [SnO₆ octahedron, angles 86 to 94°]", "As": "3 O at 1.78 Å and 1 Cs at 3.32 Å", "O": "1 As at 1.78 Å, 1 Sn at 2.11 Å (As–O–Sn 114°) and 3 Cs (2 at 3.21 and 1 at 3.61 Å)"}, "shortest_distances_of_other_pairs_Å": {"Cs–Cs": 3.66}, "lowest_mixture_of_other_formulas": [{"formula": "CsAsO2", "space_group": "Pbcm", "share_of_atoms": 0.727, "formation_energy_eV_per_atom": -1.622, "structure_is_by_analogy": true}, {"formula": "SnO2", "space_group": "P4_2/mnm", "share_of_atoms": 0.273, "formation_energy_eV_per_atom": -1.869, "structure_is_from": "the Materials Project"}], "energy_above_that_mixture_meV_per_atom": 11}, "notes_on_the_results": {"notes": ["Through its 6 O, Sn shares corners with 6 As. Through its 3 O, As shares corners with 3 Sn. That count leaves out Cs.", "The strongest bonds, judged by their lengths, form a three-dimensional network, which would be layers without the Cs–O bonds of 3.61 Å or more.", "The formation energy is relative to bcc Cs, grey Sn, black As (not its usual form) and O₂ molecules.", "No moments survive from a start with parallel spins.", "The band gap is indirect, from H to A. The least direct gap lies at A."]}, "run_times": {"relaxation_and_ground_state": ["r²SCAN single point, 3 runs (11 atoms): from 6 s (36 k-points) to 11 s (240 k-points) on 4 vCPUs (Intel Xeon), summing to 26 s.", "r²SCAN relaxation (11 atoms, 48 k-points, 6 steps): 10 s on 4 vCPUs (Intel Xeon).", "r²SCAN single point with band energies, 3 runs (11 atoms, 48 k-points): from 6 s (bands at 11 k-points) to 9 s (bands at 40 k-points) on 4 vCPUs (Intel Xeon), summing to 21 s.", "r²SCAN+SOC single point with band energies (11 atoms, 36 k-points, bands at 10 k-points): 24 s on 16 vCPUs (Intel Xeon).", "Together these used 10 vCPU-minutes."]}}